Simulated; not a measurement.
{"formula": "Ca2Pd2P", "space_group": "Immm", "property": "orbital make-up of the electronic states", "method": {"name": "r²SCAN, with Löwdin's projections of the states", "program": "our DFT code", "known_error": "In our tests on 61 crystals, our DFT code and VASP agreed within 0.05 eV on a centre and 1 point on a share nine times in ten, but another choice of orbitals often changes a share by 10 to 60% of itself, and typically moves a centre by 0.1 eV, or by 0.3 for an early metal's d and 0.7 for a metal's p."}, "notes": ["Our DFT code projects the states on free atoms' orbitals, made orthogonal by Löwdin's method, and our own script averages over energy, so counts and shares are approximate.", "A shell's centre is the mean energy of the middle 80% of its filled states, over all its element's atoms, and its marks are the means around their 10% and 90% points. Its count includes its share of the bonds, so a formally empty shell has one too.", "Energies are from the Fermi level, and states are counted down to −12 eV, or −17 for P 3p. A shell may have gaps between its marks, so its centre is a mean and needn't be a level. Weight in a distant band can pull a mark far out, and the centre too.", "Densities of states are of both spins, and are converged to about 5%, except beside narrow peaks and in dips. Those at the Fermi level are averaged over about 0.1 eV, so beside a steep edge they take in its tail.", "The rest of the states lies in shells that aren't named, such as most elements' outer s, or in no orbital, as between the atoms. Most metals' empty p shells aren't projected on, so their neighbours' counts and shares take in part of that weight.", "The empty d shell of Ca is projected on for the shares, and not for the counts.", "The d shell of Ca is wide enough to take in part of the neighbours' states, so its weight at the Fermi level can be too high."], "values": {"filled_shells": {"Pd 4d": {"electrons_per_atom": 9.5, "centre_eV": -3.31, "lower_mark_eV": -4.8, "upper_mark_eV": -1.9}, "P 3p": {"electrons_per_atom": 4.3, "centre_eV": -3.45, "lower_mark_eV": -5.6, "upper_mark_eV": -0.8}}, "states_at_the_fermi_level_per_eV_per_atom": 0.2, "mean_states_per_eV_per_atom_in_ranges_from_the_fermi_level": {"−1.5 to 0 eV": 0.43, "−0.3 to 0 eV": 0.26, "0 to 0.3 eV": 0.2, "0 to 1.5 eV": 0.4}, "shares_at_the_fermi_level_percent": {"P 3p": 29, "Pd 4d": 27, "Ca 3d": 26, "the rest": 18}, "states_at_the_fermi_level_per_eV_per_atom_of_its_element": {"Ca 3d": 0.13, "Pd 4d": 0.13, "P 3p": 0.29}}, "structure": {"cell": {"a": 4.268, "b": 5.467, "c": 8.576}, "sites": [["Ca", "4i", 0, 0, 0.3063], ["Pd", "4g", 0, 0.2483, 0], ["P", "2b", 0, 0.5, 0.5]], "relaxed_in": "r²SCAN", "starting_structure": "a calculated one from the Alexandria database"}, "ground_state": {"method": "r²SCAN", "program": "our DFT code", "energy_above_hull_meV_per_atom": 101, "magnetic_order": "none"}, "notes_on_the_results": {"notes": ["Within 1.5 eV of the Fermi level the density of states, per eV and atom and averaged over about 0.1 eV, is highest (0.68) at +1.05 eV. Within 1.5 eV of the Fermi level it is lowest (0.19) at +0.10 eV."]}, "run_times": {"this_property": ["Our DFT code, r²SCAN single point with density of states, 2 runs (5 atoms, 9×9×9 k-mesh, 17×17×17 k-mesh for the density of states): 14 to 26 s each on 16 vCPUs.", "Of these, the runs added for the analysis of the shells (methods run: r²SCAN) used 6.9 vCPU-minutes.", "Of these, the runs added for the analysis of the Fermi level (methods run: r²SCAN) used 3.7 vCPU-minutes.", "A calculation may also rest on runs that weren't added for it."]}}